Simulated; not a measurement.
{"material": "amorphous SiO₂/largely crystalline HfO₂ with an oxide layer of 50% Al and 50% B", "family": "dipole layers between amorphous silica and largely crystalline hafnia", "design": {"dopant": "Al", "codopant": "B", "share": 50}, "added_cations_1e14_per_cm2": {"Al": 3.63, "B": 3.63}, "method": "Learned potentials made this structure. NEP89 quenched the two films, and PET-MAD relaxed them, and then, with every mass set to 25 u, melted the middle of the stack at 5000 K, held it at 3200 K for 4.5 ps, cooled it to 1400 K in 9 ps and then to 100 K, and relaxed it. r²SCAN at 500 eV (PAW, Γ point, dipole correction) then relaxed it for up to 12 steps, towards 0.12 eV/Å. Atoms tagged 0 stayed where the potentials put them, and those tagged 2 moved as one body. The undoped stacks' and crystalline oxides' values were calculated beforehand in the DFT code, with the same PAW files. A threshold shift is the vacuum step of a blank, which is the same stack with a layer of HfO₂, less this stack's.", "check_against_measurements": "This method missed its check: for six elements, differences between mean shifts were 0.32 V off, where 0.25 was allowed and predicting no change gives 0.44. That supports a large change's direction, and not its size. The other quantities are unchecked. Measured with Al alone, in other stacks: +40 mV for each 10¹⁴/cm² (Suarez-Segovia et al., IEEE Electron Device Letters), and +0.12 V for 0.56 nm of its oxide (Zheng et al., IEEE Transactions on Electron Devices, 2022). No measured shift was compared for B.", "limits": "There is no silicon channel, gate metal or fixed charge, and the layer was put at the interface by hand. The potentials have no explicit long-range electrostatics. PET-MAD's energies favour large dipoles more than r²SCAN's do, so it probably exaggerates differences between layers. The slab's free faces can set its gap. The melt's height is fixed by an assumed volume for each oxide, which the added thickness mostly repeats.", "note": "This is one small glass. Its step scatters from glass to glass by 0.6 to 1.2 V, depending on the layer, so only the mean of many is a prediction. A state's shares are as the DFT code divides it among the atoms, and another division would give other shares.", "zero_of_the_shifts": "The blank only adds HfO₂ to HfO₂, which should shift nothing, yet its vacuum step lies 0.26 ± 0.05 V from that of the stack with no layer, for an unknown cause. So the zero of these shifts is unsure by about that much, and those from the blank were mostly more negative than the measured ones.", "threshold_shift_of_all_cells_V": {"mean": 0.003, "standard_error": 0.094, "cells": 128, "mean_from_the_stack_with_no_layer": 0.268}, "r2SCAN": {"vacuum_step_hafnia_less_silica_eV": -0.801, "slab_gap_eV": 4.443, "highest_filled_state_shares": {"Si": 0.01, "O": 0.94, "Hf": 0.03, "Al": 0.01, "B": 0.01}, "lowest_empty_state_shares": {"Si": 0.0, "O": 0.39, "Hf": 0.61, "Al": 0.0, "B": 0.0}, "threshold_shift_V": -0.982, "largest_force_left_eV_per_angstrom": 0.086, "dopants": {"Al": {"effective_coordination_number": 4.34, "oxygen_bond_angstrom": 1.807, "share_of_its_oxygens_on_Si": 0.21, "share_of_its_oxygens_on_Hf": 0.74}, "B": {"effective_coordination_number": 2.96, "oxygen_bond_angstrom": 1.371, "share_of_its_oxygens_on_Si": 0.27, "share_of_its_oxygens_on_Hf": 0.45}}, "Si_O_Si_bridges": 42, "oxygens_on_one_Si": 12, "O_O_bonds": 0}, "structure_from_the_learned_potentials": {"cell_angstrom": [10.5, 10.5, 29.0], "elements": "Si Si Si O O Si O Si O O O O O Si O Si O Si O O O Si O O Si O O O O O Si Si Si O Si Si O Si O O O O Si O Si O O O O O Si Si O O O Si Si O O O Si O O Si O O O O O O O O O O Hf O Hf Hf Hf O O Hf O O O O O O Hf Hf O Hf Hf O O Hf Hf O O Hf Hf Hf O O O Hf O Hf O Hf Hf O O O O O Hf O O Hf O O O O O O O O O O Hf O O O O O Hf O O Hf O O O Hf O Al O O B O O O B O O B Al Al O O B O Al O", "tags": "01111111100001010101110111110010001100111110011111000000000100001001011121112222112112211221212212122121211122121112112211112121121122212122222111111111111111111111", "positions_angstrom": [[6.223, 4.49, 6.776], [6.04, 4.357, 9.843], [8.368, 2.836, 10.798], [3.295, 2.2, 12.272], [9.488, 7.075, 12.559], [1.606, 5.413, 10.915], [1.075, 4.893, 9.492], [0.926, 4.999, 18.499], [0.608, 5.043, 12.146], [4.187, 0.811, 6.125], [7.568, 8.087, 6.227], [6.368, 3.982, 8.304], [7.666, 4.291, 6.028], [10.183, 5.76, 13.218], [9.73, 7.758, 7.708], [3.659, 0.629, 12.129], [4.166, 2.169, 8.319], [9.119, 2.913, 13.75], [9.373, 4.705, 7.962], [8.474, 2.475, 12.349], [2.296, 0.177, 13.176], [1.873, 9.062, 12.819], [4.89, 8.663, 6.58], [2.28, 8.071, 13.957], [5.991, 9.231, 12.181], [5.421, 5.841, 9.922], [5.364, 8.104, 11.197], [6.977, 10.038, 11.157], [3.679, 10.112, 8.419], [10.27, 10.38, 7.436], [7.409, 0.057, 9.662], [9.988, 9.17, 8.449], [6.169, 7.696, 7.036], [6.127, 0.39, 8.601], [5.193, 7.423, 9.746], [4.027, 3.63, 11.918], [9.416, 6.224, 5.678], [9.2, 7.764, 6.173], [9.826, 3.269, 10.301], [2.988, 4.742, 11.344], [9.215, 4.575, 13.862], [9.093, 6.666, 17.868], [2.193, 8.308, 9.972], [8.571, 9.499, 9.126], [10.389, 3.931, 8.975], [3.609, 7.728, 9.32], [7.982, 1.548, 9.917], [7.45, 4.152, 10.613], [1.578, 7.02, 10.746], [8.036, 7.217, 15.056], [9.216, 4.729, 6.332], [3.746, 9.859, 6.799], [6.428, 7.874, 8.659], [5.076, 3.48, 6.17], [2.205, 9.547, 6.258], [0.645, 10.102, 6.102], [0.906, 2.618, 6.433], [0.977, 9.071, 9.07], [0.717, 1.18, 5.63], [5.038, 3.377, 10.657], [3.995, 2.358, 6.699], [5.842, 6.102, 6.738], [2.51, 2.918, 6.307], [4.596, 0.791, 9.082], [4.247, 0.675, 10.612], [0.59, 2.769, 8.053], [10.373, 3.712, 5.756], [2.597, 9.218, 11.316], [10.183, 8.895, 5.407], [2.79, 2.154, 15.119], [4.844, 10.235, 12.812], [4.73, 4.05, 13.262], [9.723, 4.773, 21.771], [0.027, 2.104, 13.992], [9.201, 0.846, 15.767], [0.767, 5.478, 16.922], [0.974, 0.638, 22.064], [6.223, 8.546, 23.16], [2.719, 3.3, 23.163], [6.223, 10.02, 21.771], [6.029, 0.713, 18.121], [7.736, 10.022, 18.161], [6.223, 2.047, 21.578], [10.083, 4.122, 18.807], [0.943, 1.307, 19.642], [4.471, 2.003, 23.536], [0.973, 2.008, 23.536], [4.613, 8.65, 19.965], [6.201, 2.259, 19.371], [9.723, 3.302, 23.163], [2.724, 10.023, 21.777], [9.764, 7.798, 19.463], [6.22, 3.298, 23.162], [6.135, 3.383, 17.566], [0.973, 7.256, 23.536], [9.726, 8.55, 23.165], [9.244, 5.994, 16.052], [2.723, 2.05, 21.577], [3.684, 5.949, 15.049], [4.473, 0.636, 22.062], [4.471, 5.884, 22.056], [2.106, 6.796, 15.71], [6.226, 7.296, 21.574], [4.392, 6.118, 19.926], [7.969, 2.003, 23.534], [1.229, 9.901, 17.707], [4.528, 3.411, 19.556], [2.808, 2.218, 19.438], [7.974, 7.253, 23.53], [0.972, 5.889, 22.06], [6.279, 7.416, 19.499], [0.969, 4.45, 23.589], [3.182, 6.528, 17.695], [2.823, 1.72, 17.474], [2.243, 4.093, 18.774], [4.471, 4.444, 23.584], [9.521, 2.238, 19.43], [0.932, 6.187, 19.659], [9.729, 2.052, 21.579], [2.724, 8.548, 23.163], [6.333, 5.792, 18.26], [1.15, 8.716, 19.548], [7.941, 8.659, 19.734], [3.173, 9.49, 18.129], [7.971, 4.446, 23.585], [8.089, 6.157, 20.04], [9.725, 10.023, 21.776], [9.763, 9.462, 18.183], [7.837, 3.467, 19.544], [6.222, 4.77, 21.771], [2.921, 7.694, 19.394], [6.091, 8.776, 18.003], [4.474, 7.251, 23.529], [2.722, 7.3, 21.576], [9.734, 7.302, 21.577], [1.264, 8.312, 16.667], [7.972, 5.885, 22.058], [7.968, 0.905, 19.902], [2.72, 4.772, 21.774], [7.973, 0.634, 22.063], [4.475, 9.693, 23.588], [7.972, 9.695, 23.588], [0.975, 9.698, 23.593], [4.476, 4.921, 18.194], [6.233, 4.543, 15.491], [8.1, 5.04, 18.664], [7.954, 9.976, 16.155], [8.158, 4.457, 16.861], [9.731, 8.394, 12.936], [8.198, 2.337, 14.923], [0.294, 9.095, 12.468], [9.12, 1.479, 17.612], [6.813, 4.057, 16.578], [6.636, 8.473, 13.47], [3.81, 3.717, 16.468], [7.786, 8.232, 14.186], [1.496, 1.249, 14.487], [4.587, 4.501, 14.92], [0.322, 6.272, 14.624], [4.353, 0.868, 19.908], [3.133, 2.509, 16.377], [8.885, 9.033, 13.774], [4.789, 9.962, 18.703], [0.711, 0.346, 15.816]]}, "structure_after_r2SCAN": {"cell_angstrom": [10.5, 10.5, 29.0], "elements": "Si Si Si O O Si O Si O O O O O Si O Si O Si O O O Si O O Si O O O O O Si Si Si O Si Si O Si O O O O Si O Si O O O O O Si Si O O O Si Si O O O Si O O Si O O O O O O O O O O Hf O Hf Hf Hf O O Hf O O O O O O Hf Hf O Hf Hf O O Hf Hf O O Hf Hf Hf O O O Hf O Hf O Hf Hf O O O O O Hf O O Hf O O O O O O O O O O Hf O O O O O Hf O O Hf O O O Hf O Al O O B O O O B O O B Al Al O O B O Al O", "tags": "01111111100001010101110111110010001100111110011111000000000100001001011121112222112112211221212212122121211122121112112211112121121122212122222111111111111111111111", "positions_angstrom": [[6.223, 4.49, 6.776], [6.095, 4.427, 9.829], [8.371, 2.872, 10.73], [3.424, 2.388, 12.318], [9.503, 7.253, 12.4], [1.609, 5.464, 10.857], [1.06, 4.923, 9.45], [0.868, 5.357, 18.394], [0.622, 5.139, 12.101], [4.187, 0.811, 6.125], [7.568, 8.087, 6.227], [6.368, 3.982, 8.304], [7.666, 4.291, 6.028], [10.154, 5.934, 13.086], [9.73, 7.758, 7.708], [3.695, 0.824, 12.135], [4.166, 2.169, 8.319], [9.006, 3.145, 13.62], [9.373, 4.705, 7.962], [8.351, 2.534, 12.285], [2.242, 0.406, 13.011], [1.8, 9.285, 12.682], [4.89, 8.663, 6.58], [2.139, 8.377, 13.903], [5.952, 9.354, 12.148], [5.458, 5.895, 9.953], [5.339, 8.218, 11.166], [6.963, 10.142, 11.136], [3.679, 10.112, 8.419], [10.27, 10.38, 7.436], [7.424, 0.093, 9.638], [9.988, 9.17, 8.449], [6.169, 7.696, 7.036], [6.127, 0.39, 8.601], [5.192, 7.468, 9.748], [4.1, 3.803, 11.873], [9.416, 6.224, 5.678], [9.2, 7.764, 6.173], [9.869, 3.252, 10.312], [3.012, 4.808, 11.222], [9.102, 4.793, 13.639], [9.071, 6.994, 17.744], [2.208, 8.334, 9.944], [8.571, 9.499, 9.126], [10.389, 3.931, 8.975], [3.617, 7.729, 9.292], [7.998, 1.595, 9.828], [7.542, 4.244, 10.52], [1.575, 7.059, 10.703], [8.066, 7.478, 14.983], [9.216, 4.729, 6.332], [3.746, 9.859, 6.799], [6.428, 7.874, 8.659], [5.076, 3.48, 6.17], [2.205, 9.547, 6.258], [0.645, 10.102, 6.102], [0.906, 2.618, 6.433], [0.977, 9.071, 9.07], [0.717, 1.18, 5.63], [5.123, 3.438, 10.655], [3.995, 2.358, 6.699], [5.842, 6.102, 6.738], [2.51, 2.918, 6.307], [4.596, 0.791, 9.082], [4.182, 0.776, 10.596], [0.59, 2.769, 8.053], [10.373, 3.712, 5.756], [2.602, 9.265, 11.243], [10.183, 8.895, 5.407], [2.667, 2.493, 14.956], [4.829, 10.374, 12.798], [4.787, 4.371, 13.162], [9.646, 5.183, 21.609], [-0.072, 2.348, 13.863], [9.159, 1.164, 15.632], [0.736, 5.78, 16.809], [0.897, 1.048, 21.902], [6.146, 8.956, 22.999], [2.642, 3.71, 23.001], [6.146, 10.43, 21.61], [5.959, 1.07, 17.964], [7.655, 10.373, 18.001], [6.145, 2.458, 21.416], [10.029, 4.486, 18.7], [0.873, 1.683, 19.52], [4.394, 2.413, 23.374], [0.896, 2.418, 23.374], [4.536, 9.036, 19.801], [6.134, 2.626, 19.209], [9.646, 3.712, 23.002], [2.647, 10.433, 21.616], [9.696, 8.179, 19.316], [6.143, 3.709, 23.001], [6.071, 3.713, 17.412], [0.896, 7.666, 23.375], [9.649, 8.961, 23.003], [9.256, 6.268, 15.965], [2.646, 2.46, 21.416], [3.617, 6.283, 14.871], [4.396, 1.046, 21.901], [4.393, 6.295, 21.895], [2.049, 7.098, 15.602], [6.149, 7.707, 21.412], [4.32, 6.5, 19.758], [7.892, 2.414, 23.373], [1.152, 10.226, 17.546], [4.462, 3.778, 19.398], [2.737, 2.589, 19.286], [7.897, 7.664, 23.368], [0.895, 6.3, 21.899], [6.196, 7.789, 19.333], [0.892, 4.86, 23.428], [3.134, 6.889, 17.532], [2.717, 2.094, 17.316], [2.194, 4.469, 18.651], [4.394, 4.855, 23.422], [9.458, 2.598, 19.279], [0.88, 6.562, 19.523], [9.652, 2.463, 21.418], [2.646, 8.959, 23.001], [6.271, 6.138, 18.123], [1.085, 9.098, 19.408], [7.857, 9.029, 19.562], [3.099, 9.849, 17.942], [7.894, 4.856, 23.424], [8.014, 6.545, 19.881], [9.648, 10.433, 21.615], [9.686, 9.826, 18.042], [7.771, 3.834, 19.395], [6.145, 5.18, 21.609], [2.847, 8.075, 19.237], [6.007, 9.134, 17.832], [4.397, 7.662, 23.368], [2.644, 7.71, 21.414], [9.656, 7.712, 21.415], [1.144, 8.582, 16.581], [7.894, 6.295, 21.897], [7.896, 1.285, 19.73], [2.643, 5.183, 21.613], [7.896, 1.045, 21.902], [4.398, 10.103, 23.426], [7.894, 10.105, 23.427], [0.898, 10.109, 23.431], [4.413, 5.282, 18.041], [6.179, 4.953, 15.393], [8.034, 5.403, 18.534], [7.908, 10.297, 15.993], [8.11, 4.782, 16.75], [9.706, 8.584, 12.756], [8.107, 2.649, 14.839], [0.242, 9.309, 12.249], [9.105, 1.83, 17.455], [6.76, 4.413, 16.456], [6.606, 8.636, 13.438], [3.742, 4.053, 16.297], [7.794, 8.452, 14.09], [1.423, 1.52, 14.331], [4.557, 4.868, 14.792], [0.295, 6.435, 14.49], [4.272, 1.239, 19.734], [3.035, 2.86, 16.207], [8.869, 9.225, 13.598], [4.711, 10.329, 18.526], [0.66, 0.612, 15.648]]}, "run_times": ["melt and quench of 2 cells with the learned potential PET-MAD, 64 runs (164 atoms): 2,103 to 6,297 s each on 4 vCPUs (AMD EPYC, Intel Xeon).", "r²SCAN relaxation, 128 runs (164 atoms): 118 to 925 s each on 16 vCPUs (AMD EPYC, Intel Xeon).", "HSE06 single point, 4 runs (164 atoms): 369 to 558 s each on 16 vCPUs (AMD EPYC)."]}